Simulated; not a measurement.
{"formula": "Rb3CuMn2Br9", "space_group": "P-3m1", "property": "electric field gradients and quadrupole couplings", "method": {"name": "r²SCAN+U+rVV10 (U = 1.7 eV on Mn)", "program": "dft", "known_error": "In our tests on 74 crystals, none a known magnet or with a U, 83 quadrupole couplings lay typically 10% from the measured ones, but small ones can be far off, and in four salts with nearly degenerate d orbitals Fe's Mössbauer splittings were mostly 1.6 to 3 times too large."}, "notes": ["The gradients are for atoms at rest. Vzz is the tensor's principal value of largest size. A coupling is the size of eQVzz/h, for the isotope's tabulated quadrupole moment Q (Stone, IAEA, INDC(NDS)-0833, 2021). A site's number counts its element's sites in the structure's order.", "The gradients are those of the magnetic state, whose order, uneven filling of the orbitals or slight distortion can give a site a gradient or an asymmetry that the structure's symmetry forbids. Where it makes a site's atoms differ, the largest is given. An NQR line leaves out the hyperfine field of that order, which would split it.", "The remaining notes are on the crystal's structure and ground state.", "r²SCAN binds monovalent Cu in halides too weakly against divalent Cu and the metal, by 0.3 to 0.5 eV for each Cu atom in our tests against measurement. So it makes the real CuCl, CuBr and CuI unstable, and halides with less Cu too stable.", "r²SCAN+U+rVV10 can choose the wrong magnetic order, or give one to a crystal that really has none."], "caution": "The crystal's structure or ground state is in some doubt; see the notes after the results.", "structure": {"cell": {"a": 7.409, "c": 9.082}, "sites": [["Rb", "1a", 0, 0, 0], ["Rb", "2d", "1/3", "2/3", 0.3355], ["Cu", "1b", 0, 0, 0.5], ["Mn", "2d", "1/3", "2/3", 0.8257], ["Br", "3e", 0.5, 0, 0], ["Br", "6i", 0.1645, 0.8355, 0.6638]], "relaxed_in": "r²SCAN+U+rVV10 (U = 1.7 eV on Mn)", "starting_structure": "a calculated one from the Alexandria database"}, "values": {"sites": {"Rb1": {"Vzz_1e21_V_per_m2": -0.17, "asymmetry": 0.0, "isotope": "87Rb", "quadrupole_coupling_size_MHz": 0.555, "highest_NQR_line_MHz": 0.278}, "Rb2": {"Vzz_1e21_V_per_m2": 0.11, "asymmetry": 0.0, "isotope": "87Rb", "quadrupole_coupling_size_MHz": 0.35, "highest_NQR_line_MHz": 0.175}, "Cu": {"Vzz_1e21_V_per_m2": 0.11, "asymmetry": 0.0, "Vzz_axis": "along c", "isotope": "63Cu", "quadrupole_coupling_size_MHz": 0.597, "highest_NQR_line_MHz": 0.298}, "Mn": {"Vzz_1e21_V_per_m2": -0.08, "asymmetry": 0.0, "isotope": "55Mn", "quadrupole_coupling_size_MHz": 0.675, "highest_NQR_line_MHz": 0.202}, "Br1": {"Vzz_1e21_V_per_m2": 24.9, "asymmetry": 0.01, "isotope": "79Br", "quadrupole_coupling_size_MHz": 186, "highest_NQR_line_MHz": 93.0}, "Br2": {"Vzz_1e21_V_per_m2": 30.6, "asymmetry": 0.0, "isotope": "79Br", "quadrupole_coupling_size_MHz": 228, "highest_NQR_line_MHz": 114}}}, "ground_state": {"method": "r²SCAN+U+rVV10", "program": "dft", "energy_above_hull_meV_per_atom": 24, "magnetic_order": "ferrimagnetic"}, "notes_on_the_results": {"notes": ["By Löwdin's projections, Cu's d orbitals hold 9.61 electrons, and dxy + dx²−y² − (dxz + dyz)/2 − dz² is 0.00, with z along the axis of Vzz. These counts move charge from anions to cations, so they compare only between sites with like neighbours, and to about 0.03 electron. A positive imbalance makes Vzz more positive, but uneven p orbitals, which aren't counted, often outweigh it.", "At Rb1, Rb2, Mn, Br1 and Br2, a coarser mesh of k-points may change the gradient by up to a quarter, or by 0.04 × 10²¹ V/m² where it is small.", "The remaining notes are on the crystal's structure and ground state.", "The Mn ions lie on a symmetry axis and, by a rough count from the net moment, may have their d level partly filled, and no run started from a Jahn–Teller distortion that alternates from ion to ion. So r²SCAN+U+rVV10 could have missed a gap that needs such a distortion, or an order of the orbitals or charges.", "The electrons with a U may settle in several states, and this is the lowest that a search found in this cell.", "The ground state's Fermi level lies about 0.5 eV below a gap of about 1.4 eV, with 1 hole between them for every 15 atoms.", "The crystal comes out as a metal with its U, which suits insulators: a U favours moments, and an order of charges or orbitals that would open a gap can be missed."]}, "run_times": {"this_property": ["r²SCAN+U+rVV10 single point with electric field gradients, 2 runs (15 atoms, spin-polarised): 89 s (288 k-points) and 98 s (525 k-points) on 16 vCPUs (Intel Xeon).", "r²SCAN+U+rVV10 single point (15 atoms, 288 k-points, spin-polarised): 1.7 min on 16 vCPUs (Intel Xeon).", "Together these used 77 vCPU-minutes."]}}